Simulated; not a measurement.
{"series": "Responses to fields and strains: Hf0.5Zr0.5O2 with 2 X on cation sites, 2 Ga on cation sites and 2 anion vacancies, in a cell of 32 formula units, stress-free", "what_changes": "the element X", "about": "These values are gathered from the members' own records, and the series may have further members that aren't given here. A pair of members is compared in the methods that have both. The methods disagree on it if two put it in opposite orders, each by more than any stated margin, and it's otherwise too close to tell if one is within that margin. Signs are counted likewise. A percentage is null where the mean size is within the margin. Agreement between methods doesn't show that they're right.", "quantities": [{"quantity": "the polar phase's mean static permittivity", "methods_and_checks": ["DFT, for one domain at 0 K, from structures that the learned potential PET-MAD proposed. Each functional has its own relaxations. Against measurements, the static permittivity of stress-free cells in r²SCAN+rVV10 had errors of −31 to +145% (8 values) in HfO2 and its alloys and −11 to +27% (6 values) in ZrO2 and its alloys."], "members": [{"member": "La", "r²SCAN+rVV10": 23.1, "r²SCAN": 23.9, "PBEsol": 24.4, "LDA": 23.2, "HSE06": 23.1}, {"member": "Al", "note": "In r²SCAN+rVV10, r²SCAN, PBEsol and HSE06 the polar cell lies 25 to 28% of the way from the pure phase to the tetragonal phase, so its piezoelectric constants can be far from an undistorted one's.", "r²SCAN+rVV10": 23.9, "r²SCAN": 24.4, "PBEsol": 25.3, "LDA": 25.0, "HSE06": 23.9}, {"member": "Y", "note": "Its own record lists a doubt. In HSE06 the polar cell would deform if it were wholly free, so its permittivity is only that of a held cell.", "r²SCAN+rVV10": 23.8, "r²SCAN": 24.4, "PBEsol": 24.7, "LDA": 26.1}, {"member": "Gd", "r²SCAN+rVV10": 24.9, "r²SCAN": 25.5, "PBEsol": 26.0, "LDA": 25.5, "HSE06": 24.6}]}, {"quantity": "the polar phase's e33, in C/m²", "methods_and_checks": ["DFT, for one domain at 0 K, from structures that the learned potential PET-MAD proposed. Each functional has its own relaxations. Signs are for an axis along the polarisation, as counted from the fluorite structure. This quantity wasn't checked against measurements in HfO2 or ZrO2."], "members": [{"member": "La", "r²SCAN": -1.22, "PBEsol": -1.24, "LDA": -1.46, "HSE06": -1.16}, {"member": "Al", "note": "In r²SCAN+rVV10, r²SCAN, PBEsol and HSE06 the polar cell lies 25 to 28% of the way from the pure phase to the tetragonal phase, so its piezoelectric constants can be far from an undistorted one's.", "r²SCAN": -1.35, "PBEsol": -1.42, "LDA": -1.67, "HSE06": -1.37}, {"member": "Y", "note": "Its own record lists a doubt. In HSE06 the polar cell would deform if it were wholly free.", "r²SCAN": -0.94, "PBEsol": -1.03, "LDA": -0.88}, {"member": "Gd", "r²SCAN": -1.42, "LDA": -1.48, "HSE06": -1.33}]}, {"quantity": "the polar phase's d33 with its plane clamped, in pm/V", "methods_and_checks": ["DFT, for one domain at 0 K, from structures that the learned potential PET-MAD proposed. Each functional has its own relaxations. Signs are for an axis along the polarisation, as counted from the fluorite structure. This quantity wasn't checked against measurements in HfO2 or ZrO2."], "members": [{"member": "La", "r²SCAN": -3.59, "LDA": -4.26, "HSE06": -3.32}, {"member": "Al", "note": "In r²SCAN+rVV10, r²SCAN, PBEsol and HSE06 the polar cell lies 25 to 28% of the way from the pure phase to the tetragonal phase, so its piezoelectric constants can be far from an undistorted one's.", "r²SCAN": -3.79, "PBEsol": -4.02, "LDA": -4.58, "HSE06": -3.89}, {"member": "Y", "note": "Its own record lists a doubt. In HSE06 the polar cell would deform if it were wholly free.", "r²SCAN": -2.25, "PBEsol": -2.67, "LDA": -1.4}, {"member": "Gd", "r²SCAN": -3.91, "PBEsol": -3.9, "LDA": -3.96, "HSE06": -3.67}]}, {"quantity": "the tetragonal phase's mean static permittivity", "methods_and_checks": ["DFT, for one domain at 0 K, from structures that the learned potential PET-MAD proposed. Each functional has its own relaxations. Against measurements, the static permittivity of stress-free cells in r²SCAN+rVV10 had errors of −31 to +145% (8 values) in HfO2 and its alloys and −11 to +27% (6 values) in ZrO2 and its alloys."], "members": [{"member": "La", "note": "In every method the tetragonal cell has distorted with the cell's own period, and only 57 to 76% of the Hf and Zr that could have eight bonds keep them. That can halve its permittivity. In r²SCAN+rVV10 the tetragonal cell would deform if it were wholly free, so its permittivity is only that of a held cell. The other methods weren't tested for that.", "PBEsol": 33.4, "LDA": 31.6, "HSE06": 32.1}, {"member": "Al", "note": "In every method the tetragonal cell has distorted with the cell's own period, and only 38 to 52% of the Hf and Zr that could have eight bonds keep them. That can halve its permittivity.", "r²SCAN+rVV10": 29.1, "r²SCAN": 29.4, "PBEsol": 31.4, "LDA": 30.8, "HSE06": 28.1}, {"member": "Y", "note": "In r²SCAN+rVV10, r²SCAN, PBEsol and HSE06 the tetragonal cell has distorted with the cell's own period, and only 57 to 71% of the Hf and Zr that could have eight bonds keep them. That can halve its permittivity. In r²SCAN+rVV10 the tetragonal cell would deform if it were wholly free, so its permittivity is only that of a held cell. The other methods weren't tested for that.", "PBEsol": 43.7, "LDA": 31.8, "HSE06": 31.9}, {"member": "Gd", "r²SCAN+rVV10": 30.5, "r²SCAN": 31.6, "PBEsol": 32.9, "LDA": 30.2, "HSE06": 30.2}]}, {"quantity": "the monoclinic phase's mean static permittivity", "methods_and_checks": ["DFT, for one domain at 0 K, from structures that the learned potential PET-MAD proposed. Each functional has its own relaxations. Against measurements, the static permittivity of stress-free cells in r²SCAN+rVV10 had errors of −31 to +145% (8 values) in HfO2 and its alloys and −11 to +27% (6 values) in ZrO2 and its alloys."], "members": [{"member": "La", "r²SCAN+rVV10": 21.6, "r²SCAN": 21.5, "PBEsol": 21.4, "LDA": 21.2, "HSE06": 19.5}, {"member": "Al", "r²SCAN+rVV10": 17.8, "r²SCAN": 18.2, "PBEsol": 18.6, "LDA": 17.7, "HSE06": 17.9}, {"member": "Y", "r²SCAN+rVV10": 19.0, "r²SCAN": 19.1, "PBEsol": 19.6, "LDA": 18.7, "HSE06": 18.1}, {"member": "Gd", "r²SCAN+rVV10": 19.5, "r²SCAN": 19.4, "PBEsol": 19.8, "LDA": 19.1, "HSE06": 18.4}], "agreement": {"margin": 0.2, "all methods": {"on_each_member's_sign": {"agree": 4, "disagree": 0}, "on_each_pair's_order": {"agree": 4, "disagree": 0, "too_close_to_tell": 2}}, "r²SCAN against r²SCAN+rVV10": {"on_each_member's_sign": {"agree": 4, "disagree": 0}, "on_each_pair's_order": {"agree": 6, "disagree": 0}, "mean_difference": 0.075, "mean_absolute_difference_as_percent_of_the_mean_size": 0.9, "mean_absolute_difference_in_changes_between_members_as_percent_of_their_mean_size": 14.3}, "PBEsol against r²SCAN+rVV10": {"on_each_member's_sign": {"agree": 4, "disagree": 0}, "on_each_pair's_order": {"agree": 5, "disagree": 0, "too_close_to_tell": 1}, "mean_difference": 0.375, "mean_absolute_difference_as_percent_of_the_mean_size": 2.4, "mean_absolute_difference_in_changes_between_members_as_percent_of_their_mean_size": 27.7}, "LDA against r²SCAN+rVV10": {"on_each_member's_sign": {"agree": 4, "disagree": 0}, "on_each_pair's_order": {"agree": 6, "disagree": 0}, "mean_difference": -0.3, "mean_absolute_difference_as_percent_of_the_mean_size": 1.5, "mean_absolute_difference_in_changes_between_members_as_percent_of_their_mean_size": 8.4}, "HSE06 against r²SCAN+rVV10": {"on_each_member's_sign": {"agree": 4, "disagree": 0}, "on_each_pair's_order": {"agree": 5, "disagree": 0, "too_close_to_tell": 1}, "mean_difference": -1.0, "mean_absolute_difference_as_percent_of_the_mean_size": 5.4, "mean_absolute_difference_in_changes_between_members_as_percent_of_their_mean_size": 57.1}}}]}